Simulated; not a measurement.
{"formula": "Tl2HgPuCl6", "space_group": "R3", "property": "refractive index and optical absorption", "method": {"name": "r²SCAN+rVV10 by independent particles, moved to HSE06's gap, without excitons, local fields, phonons or spin–orbit coupling", "program": "dft", "known_error": "We have no test on magnets, and in our tests on 54 other crystals with direct gaps over 1.2 eV, it missed the refractive index measured below the gap by 3% on average."}, "notes": ["In a magnet one shift for all transitions is crude, and those within an ion's own shell, which colour many such crystals, are missing. With Tl and Pu, spin–orbit coupling could lower the edge by anything from almost nothing to about 1.2 eV, and no value from this spectrum is corrected for that. If p, d or f levels of Tl, Hg and Pu form a band edge, spin–orbit coupling mixes them, which can brighten a weak or forbidden transition, though not one that parity forbids, and can shrink the spread between polarisations. r²SCAN+rVV10 misplaces the f levels of Pu, so the transitions from or to them are unreliable.", "Spin–orbit coupling, which is left out, splits a partly filled f shell, and may change the gap and this spectrum markedly.", "The onsets share the error of HSE06's gap. We have no test on such magnets, and in our tests on four magnetic dioxides of actinides HSE06 missed the measured gap by 0.3 eV on average.", "Coordinates of k are in the reciprocal axes of the conventional cell.", "The remaining notes are on the crystal's structure and ground state.", "A partly filled 5f shell has several states in r²SCAN, and a calculation can end in one that is up to 0.1 eV per atom above the lowest, with another gap and another ranking of the magnetic orders.", "r²SCAN puts the filled 5f levels of plutonium too high and the empty ones too low, so the real gap may be much wider than r²SCAN's, as it was by 1.5 to 2 eV in our tests of three dioxides.", "r²SCAN+rVV10 can choose the wrong magnetic order, or give one to a crystal that really has none."], "caution": "Some of these results are doubtful; see the notes after them.", "values": {"refractive_index_at_long_wavelengths": 1.94, "electronic_permittivity": 3.78, "refractive_index_at_589_nm": 2.05, "refractive_index_at_589_nm_by_polarisation": {"across c": 2.0, "along c": 2.17}, "birefringence_at_long_wavelengths": 0.11, "birefringence_at_589_nm": 0.171, "abbe_number": null, "onset_of_direct_absorption_at_1_per_μm_eV": 1.73, "onset_above_band_gap_eV": 0.02, "onset_of_direct_absorption_at_10_per_μm_eV": 3.39, "direct_absorption_at_589_nm_per_μm": 2.0, "efficiency_of_an_ideal_solar_cell_0.5_μm_thick_by_direct_absorption_percent": 21.2}, "structure": {"cell": {"a": 7.19, "c": 23.315}, "sites": [["Tl", "3a", 0, 0, 0], ["Tl", "3a", 0, 0, 0.4614], ["Hg", "3a", 0, 0, 0.147], ["Pu", "3a", 0, 0, 0.6325], ["Cl", "9b", 0.0934, 0.7684, 0.5658], ["Cl", "9b", 0.1045, 0.3421, 0.366]], "relaxed_in": "r²SCAN+rVV10", "starting_structure": "a calculated one from the Alexandria database"}, "ground_state": {"method": "r²SCAN+rVV10", "program": "dft", "energy_above_hull_meV_per_atom": 165, "magnetic_order": "ferromagnetic", "kind_of_order_is_decided_in_this_method": false}, "notes_on_the_results": {"notes": ["Every transition is moved up by 0.80 eV, which makes the least direct gap 1.71 eV, as in HSE06. That is also its band gap, to within 0.02 eV.", "The transition across r²SCAN+rVV10's least direct gap, at a point near k = (0, 0.02, 0.51), is weak: its Kane energy 2|p|²/m is 0.03 eV, as a mean over polarisations (0.00 across c and 0.08 along c). No transition at that point up to 3.0 eV higher has a mean Kane energy of 1 eV.", "Some polarisation reaches 1 per μm at 1.71 eV, and at 1.81 eV all of them do, a spread of 0.10 eV. By axis, it is first reached at 1.81 eV across c and 1.71 eV along c. In between, the strongest absorption falls back to 1.7 per μm, at 1.81 eV.", "Up to 9 eV, the mean ε₂, smoothed by 0.1 eV, has 6 peaks, of which the lowest in energy and the most prominent are 0.35 at 2.3 eV, 4.4 at 5.3 eV, 4.4 at 5.9 eV and 4.6 at 7.2 eV.", "Light of 589 nm lies above the direct gap, so the index there is the real part of a complex one, which we haven't tested and which can change fast with the wavelength. The mean index rises by 0.0076 from 656 to 486 nm, for an Abbe number of 138.7, which doesn't count, since the crystal absorbs at or near those wavelengths.", "Sunlight (AM1.5G) offers 22.3 mA/cm² above the band gap of 1.70 eV, of which a film 500 nm thick on a mirror, with no reflection at its front, absorbs 16.4. With only the radiative loss of a perfect absorber with that gap, a film's efficiency would be 21.2%.", "The remaining notes are on the crystal's structure and ground state.", "The crystal's relaxation moved far from the starting structure.", "The ground state's moments on plutonium are the spins alone, without the orbital moments that spin–orbit coupling brings. The real moments on plutonium, and their order, may be quite different, or they may vanish.", "The magnetic order is undecided, since the lowest states are too close to rank with confidence. The spins lie 7.2 Å or more apart and hardly couple, so they would be paramagnetic at all but the lowest temperatures."]}, "run_times": {"this_property": ["HSE06 single point with band energies, 2 runs (10 atoms, 25 k-points, bands at 6 k-points, spin-polarised): 4.2 to 6.8 min each on 16 vCPUs.", "PBEsol+U single point, 2 runs (10 atoms, 2×2×2 k-mesh, spin-polarised): 14 to 17 s each on 4 vCPUs (Intel Xeon).", "PBEsol+U search for the lowest filling of the orbitals (10 atoms, 2×2×2 k-mesh, spin-polarised, light settings): 3.5 min on 4 vCPUs (Intel Xeon).", "r²SCAN+rVV10 single point with independent-particle optics, 2 runs (10 atoms, 128 k-points, spin-polarised): 2.7 min (72 empty bands, k·p interpolation between the k-points) and 3.0 min (1 k-point for the optics, 30 empty bands) on 16 vCPUs.", "Together these used 4.7 vCPU-hours."]}}